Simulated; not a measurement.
{"material": "amorphous SiO₂/largely crystalline HfO₂ with an oxide layer of Ce, at 10.9×10¹⁴ cations/cm²", "family": "thinner and thicker dipole layers between amorphous silica and largely crystalline hafnia", "design": {"dopant": "Ce", "codopant": null, "share": 50, "cations": 12}, "added_cations_1e14_per_cm2": {"Ce": 10.88}, "method": "Learned potentials made this structure. NEP89 quenched the two films, and PET-MAD relaxed them, and then, with every mass set to 25 u, melted the middle of the stack at 5000 K, held it at 3200 K for 4.5 ps, cooled it to 1400 K in 9 ps and then to 100 K, and relaxed it. r²SCAN at 500 eV (PAW, Γ point, dipole correction) then relaxed it for up to 12 steps, towards 0.12 eV/Å. Atoms tagged 0 stayed where the potentials put them, and those tagged 2 moved as one body. The undoped stacks' and crystalline oxides' values were calculated beforehand in the DFT code, with the same PAW files. A threshold shift is the vacuum step of a blank, which is the same stack with a layer of HfO₂, less this stack's. The blank's layer has as many cations as this one. What HSE06 adds to the blank is taken from a blank with eight. No cell was tested for whether bonds still join the silica to the hafnia.", "check_against_measurements": "At this dose the method failed its check. With La, Al and Y, mean shifts from the blank were 0.37 V off, where predicting no shift gives 0.29, though the three came out in the measured order. From the stack with no layer, which wasn't the check's zero, they were 0.20 V off. The measured values were interpolated or scaled from other doses, and the other elements and quantities are unchecked at this one. No measured shift was compared for Ce.", "limits": "There is no silicon channel, gate metal or fixed charge, and the layer was put at the interface by hand. The potentials have no explicit long-range electrostatics. PET-MAD's energies favour large dipoles more than r²SCAN's do, so it probably exaggerates differences between layers. The slab's free faces can set its gap. The melt's height is fixed by an assumed volume for each oxide, which the added thickness mostly repeats.", "note": "This is one small glass. Its step scatters from glass to glass by 0.6 to 1.2 V, depending on the layer, so only the mean of many is a prediction. A state's shares are as the DFT code divides it among the atoms, and another division would give other shares.", "zero_of_the_shifts": "The blank only adds HfO₂ to HfO₂, which should shift nothing, yet its vacuum step lies 0.41 ± 0.05 V from that of the stack with no layer, for an unknown cause. So the zero of these shifts is unsure by about that much, and those from the blank were mostly more negative than the measured ones.", "threshold_shift_of_all_cells_V": {"mean": -0.742, "standard_error": 0.063, "cells": 125, "mean_from_the_stack_with_no_layer": -0.341}, "r2SCAN": {"vacuum_step_hafnia_less_silica_eV": -0.834, "slab_gap_eV": 1.287, "highest_filled_state_shares": {"O": 0.93, "Si": 0.0, "Hf": 0.06, "Ce": 0.01}, "lowest_empty_state_shares": {"O": 0.03, "Si": 0.0, "Hf": 0.0, "Ce": 0.96}, "threshold_shift_V": -0.942, "largest_force_left_eV_per_angstrom": 0.079, "dopants": {"Ce": {"effective_coordination_number": 5.23, "oxygen_bond_angstrom": 2.25, "share_of_its_oxygens_on_Si": 0.2, "share_of_its_oxygens_on_Hf": 0.57}}, "Si_O_Si_bridges": 44, "oxygens_on_one_Si": 8, "O_O_bonds": 0}, "structure_from_the_learned_potentials": {"cell_angstrom": [10.5, 10.5, 31.0], "elements": "O Si O Si O O O O O O Si O Si O O O O Si O Si O O O Si O O Si O O O O Si Si Si O O Si O Si O O O O O O O Si Si Si O Si O Si Si O Si O O O O Si O Si Si O O O O O O Si O O Hf O O O O O O O Hf O O Hf O O Hf Hf Hf Hf O O O O O Hf O O O O O Hf O Hf Hf Hf O Hf O Hf Hf O O O Hf O Hf Hf O O O O Hf O O O O O O Hf O O Hf O O Hf O O Hf Hf O O O O O O O Ce O O O O O O O O O O O Ce O Ce Ce O O Ce O Ce Ce O O Ce O Ce Ce Ce O O Ce", "tags": "100011000101101101011011100110011111000111001110001001111000010000000100112112122211122211122211212112212121122112112112212212222112221121122211111111111111111111111111111111111111", "positions_angstrom": [[1.598, 3.49, 10.017], [8.499, 0.38, 6.444], [6.005, 5.307, 8.036], [9.253, 5.872, 6.979], [4.314, 3.807, 9.68], [6.903, 3.903, 9.983], [2.183, 1.842, 8.224], [8.112, 10.235, 7.887], [0.698, 2.908, 6.304], [6.323, 9.001, 9.407], [9.8, 2.844, 7.151], [9.308, 5.034, 10.181], [1.034, 2.104, 9.34], [5.594, 0.103, 7.417], [3.254, 3.51, 12.106], [6.275, 2.393, 16.111], [1.512, 9.627, 7.893], [6.451, 8.04, 10.689], [10.091, 1.973, 8.488], [9.261, 6.626, 9.858], [2.976, 5.664, 10.786], [7.318, 10.379, 5.432], [6.804, 0.983, 9.797], [0.392, 1.773, 14.116], [3.931, 3.422, 14.682], [7.854, 5.862, 6.146], [1.434, 7.113, 6.129], [0.749, 9.283, 11.804], [5.082, 7.144, 10.762], [1.994, 0.681, 5.864], [9.397, 4.352, 7.517], [1.465, 8.039, 11.064], [10.477, 0.16, 11.499], [2.712, 3.505, 13.643], [2.522, 8.412, 9.874], [2.545, 7.577, 12.203], [5.011, 2.874, 6.229], [5.503, 6.865, 5.928], [4.252, 7.87, 5.936], [7.857, 7.14, 10.556], [6.611, 8.579, 12.204], [0.922, 1.004, 10.503], [9.069, 6.907, 8.242], [4.816, 9.271, 5.22], [0.168, 7.218, 10.459], [1.765, 1.276, 17.994], [3.019, 4.066, 10.614], [2.5, 8.381, 8.285], [2.096, 2.129, 6.62], [8.59, 2.023, 6.421], [3.852, 6.641, 11.773], [5.71, 4.23, 5.648], [5.738, 3.947, 8.912], [8.257, 4.004, 10.858], [8.787, 2.48, 10.893], [7.843, 1.141, 11.061], [1.883, 2.122, 13.678], [1.685, 7.072, 7.749], [0.053, 6.23, 6.011], [9.991, 10.393, 6.138], [1.025, 9.971, 6.363], [6.351, 4.596, 14.451], [6.66, 10.376, 8.599], [6.28, 5.552, 6.435], [3.852, 8.416, 7.403], [5.303, 1.534, 5.347], [3.381, 3.003, 6.195], [5.571, 2.79, 7.773], [1.128, 8.597, 5.535], [8.968, 10.434, 10.938], [5.718, 0.02, 5.794], [2.946, 6.941, 5.444], [1.143, 2.316, 21.846], [8.107, 0.807, 20.294], [6.409, 9.247, 23.96], [8.249, 0.861, 15.113], [1.427, 4.801, 22.121], [6.407, 4.0, 23.961], [4.582, 9.685, 22.08], [8.16, 3.674, 25.772], [8.159, 8.926, 25.773], [4.657, 5.115, 24.255], [0.915, 7.465, 19.035], [10.019, 4.916, 20.318], [9.976, 3.246, 21.557], [9.908, 9.249, 23.956], [1.166, 1.232, 25.72], [8.158, 10.363, 24.246], [9.768, 8.218, 18.319], [1.362, 6.004, 20.462], [7.835, 6.663, 16.509], [9.911, 1.274, 23.765], [4.66, 1.232, 25.719], [2.906, 4.002, 23.962], [5.75, 9.989, 15.474], [8.015, 4.748, 22.136], [4.66, 10.362, 24.247], [2.56, 4.808, 19.383], [1.156, 3.672, 25.78], [7.895, 0.954, 18.207], [0.103, 9.766, 17.369], [6.408, 6.525, 23.77], [2.908, 7.778, 25.351], [8.173, 10.03, 22.115], [2.908, 2.525, 25.347], [2.731, 3.092, 18.3], [9.909, 2.528, 25.348], [9.046, 8.62, 14.123], [2.968, 3.071, 21.969], [1.154, 8.925, 25.774], [1.158, 5.113, 24.254], [9.952, 8.913, 21.751], [4.643, 4.511, 22.125], [2.911, 1.278, 23.759], [8.687, 5.529, 14.998], [2.701, 8.737, 21.712], [4.654, 3.672, 25.775], [8.099, 5.78, 20.327], [4.613, 0.69, 20.393], [9.912, 3.997, 23.96], [8.151, 1.235, 25.717], [2.932, 9.913, 20.116], [1.164, 6.485, 25.723], [1.157, 10.365, 24.246], [8.18, 2.249, 21.776], [2.913, 6.528, 23.767], [2.907, 9.253, 23.965], [9.908, 6.524, 23.77], [8.16, 6.484, 25.725], [2.219, 9.047, 15.905], [6.333, 3.337, 21.696], [6.407, 1.275, 23.761], [4.66, 8.922, 25.773], [6.409, 7.776, 25.351], [3.286, 2.333, 20.073], [8.53, 7.453, 21.41], [9.909, 7.78, 25.349], [1.814, 4.776, 14.185], [6.239, 6.912, 20.241], [6.406, 2.527, 25.345], [8.16, 5.114, 24.252], [4.659, 6.482, 25.729], [1.132, 10.015, 22.176], [0.959, 7.568, 21.737], [10.283, 0.805, 12.964], [7.88, 8.588, 17.196], [6.688, 4.373, 19.904], [4.524, 8.381, 18.09], [4.457, 6.313, 18.803], [4.507, 0.655, 18.27], [3.383, 6.167, 16.921], [3.255, 7.105, 20.619], [9.719, 2.076, 19.787], [0.43, 0.897, 15.457], [6.247, 5.633, 17.216], [1.042, 3.652, 17.147], [6.31, 1.938, 20.078], [10.007, 3.111, 14.319], [8.723, 3.329, 16.827], [4.624, 6.149, 13.098], [6.616, 3.126, 17.942], [7.165, 1.175, 12.525], [0.188, 4.926, 15.706], [4.547, 5.26, 15.495], [6.578, 7.306, 14.996], [9.48, 9.6, 19.91], [0.298, 9.075, 15.161], [4.454, 3.757, 17.651], [7.226, 9.846, 14.017], [10.076, 1.638, 17.53], [10.114, 7.211, 16.416], [8.619, 6.456, 18.488], [6.17, 9.943, 17.504], [6.375, 9.916, 20.043], [7.726, 2.873, 14.601], [6.478, 8.384, 21.668], [7.073, 6.268, 13.284], [7.928, 4.476, 12.355], [4.715, 1.956, 22.019], [2.571, 9.689, 17.901]]}, "structure_after_r2SCAN": {"cell_angstrom": [10.5, 10.5, 31.0], "elements": "O Si O Si O O O O O O Si O Si O O O O Si O Si O O O Si O O Si O O O O Si Si Si O O Si O Si O O O O O O O Si Si Si O Si O Si Si O Si O O O O Si O Si Si O O O O O O Si O O Hf O O O O O O O Hf O O Hf O O Hf Hf Hf Hf O O O O O Hf O O O O O Hf O Hf Hf Hf O Hf O Hf Hf O O O Hf O Hf Hf O O O O Hf O O O O O O Hf O O Hf O O Hf O O Hf Hf O O O O O O O Ce O O O O O O O O O O O Ce O Ce Ce O O Ce O Ce Ce O O Ce O Ce Ce Ce O O Ce", "tags": "100011000101101101011011100110011111000111001110001001111000010000000100112112122211122211122211212112212121122112112112212212222112221121122211111111111111111111111111111111111111", "positions_angstrom": [[1.586, 3.479, 10.013], [8.499, 0.38, 6.444], [6.005, 5.307, 8.036], [9.253, 5.872, 6.979], [4.311, 3.822, 9.667], [6.902, 3.897, 9.979], [2.183, 1.842, 8.224], [8.112, 10.235, 7.887], [0.698, 2.908, 6.304], [6.312, 8.986, 9.37], [9.8, 2.844, 7.151], [9.302, 5.028, 10.187], [1.029, 2.092, 9.336], [5.594, 0.103, 7.417], [3.279, 3.552, 12.077], [6.184, 2.426, 16.05], [1.512, 9.627, 7.893], [6.422, 8.023, 10.643], [10.091, 1.973, 8.488], [9.243, 6.616, 9.852], [2.93, 5.675, 10.719], [7.318, 10.379, 5.432], [6.776, 0.98, 9.794], [0.318, 1.814, 14.04], [3.836, 3.346, 14.662], [7.854, 5.862, 6.146], [1.434, 7.113, 6.129], [0.722, 9.286, 11.803], [5.058, 7.118, 10.716], [1.994, 0.681, 5.864], [9.397, 4.352, 7.517], [1.437, 8.047, 11.051], [10.435, 0.153, 11.478], [2.661, 3.498, 13.583], [2.504, 8.427, 9.874], [2.518, 7.566, 12.178], [5.011, 2.874, 6.229], [5.503, 6.865, 5.928], [4.252, 7.87, 5.936], [7.824, 7.112, 10.538], [6.559, 8.584, 12.144], [0.9, 0.988, 10.495], [9.069, 6.907, 8.242], [4.816, 9.271, 5.22], [0.135, 7.226, 10.461], [1.612, 1.36, 17.935], [3.005, 4.073, 10.583], [2.5, 8.381, 8.285], [2.096, 2.129, 6.62], [8.59, 2.023, 6.421], [3.812, 6.634, 11.716], [5.71, 4.23, 5.648], [5.738, 3.947, 8.912], [8.256, 3.984, 10.848], [8.783, 2.459, 10.868], [7.824, 1.133, 11.046], [1.779, 2.152, 13.499], [1.685, 7.072, 7.749], [0.053, 6.23, 6.011], [9.991, 10.393, 6.138], [1.025, 9.971, 6.363], [6.279, 4.616, 14.385], [6.66, 10.376, 8.599], [6.28, 5.552, 6.435], [3.852, 8.416, 7.403], [5.303, 1.534, 5.347], [3.381, 3.003, 6.195], [5.571, 2.79, 7.773], [1.128, 8.597, 5.535], [8.932, 10.415, 10.905], [5.718, 0.02, 5.794], [2.946, 6.941, 5.444], [0.985, 2.426, 21.712], [7.975, 0.923, 20.21], [6.259, 9.37, 23.842], [8.19, 0.86, 15.06], [1.255, 4.903, 22.005], [6.257, 4.124, 23.843], [4.441, 9.78, 21.968], [8.009, 3.797, 25.654], [8.009, 9.049, 25.655], [4.507, 5.238, 24.136], [0.788, 7.562, 18.914], [9.869, 5.04, 20.19], [9.829, 3.383, 21.456], [9.758, 9.372, 23.838], [1.016, 1.355, 25.601], [8.008, 10.486, 24.128], [9.631, 8.311, 18.233], [1.21, 6.096, 20.343], [7.736, 6.743, 16.4], [9.761, 1.397, 23.647], [4.51, 1.355, 25.601], [2.755, 4.125, 23.844], [5.595, 10.028, 15.419], [7.876, 4.859, 22.02], [4.509, 10.485, 24.129], [2.43, 4.869, 19.307], [1.006, 3.795, 25.662], [7.778, 1.037, 18.118], [-0.03, 9.84, 17.265], [6.258, 6.648, 23.652], [2.758, 7.901, 25.233], [8.024, 10.14, 22.0], [2.757, 2.648, 25.228], [2.608, 3.169, 18.21], [9.758, 2.651, 25.229], [8.943, 8.638, 14.01], [2.811, 3.17, 21.86], [1.004, 9.048, 25.656], [1.008, 5.236, 24.136], [9.81, 9.01, 21.667], [4.492, 4.616, 21.997], [2.76, 1.402, 23.641], [8.603, 5.621, 14.876], [2.546, 8.827, 21.617], [4.504, 3.795, 25.657], [7.945, 5.899, 20.235], [4.463, 0.777, 20.297], [9.761, 4.12, 23.842], [8.001, 1.358, 25.599], [2.791, 9.993, 20.021], [1.014, 6.608, 25.605], [1.007, 10.488, 24.128], [8.039, 2.361, 21.683], [2.763, 6.651, 23.649], [2.756, 9.376, 23.846], [9.758, 6.647, 23.652], [8.01, 6.607, 25.607], [2.093, 9.063, 15.844], [6.177, 3.438, 21.597], [6.256, 1.398, 23.643], [4.509, 9.045, 25.655], [6.259, 7.899, 25.233], [3.139, 2.398, 19.974], [8.377, 7.562, 21.313], [9.758, 7.904, 25.231], [1.785, 4.777, 14.144], [6.11, 7.036, 20.128], [6.256, 2.65, 25.226], [8.01, 5.237, 24.134], [4.508, 6.605, 25.611], [0.988, 10.109, 22.058], [0.804, 7.662, 21.607], [10.192, 0.799, 12.935], [7.78, 8.685, 17.024], [6.526, 4.496, 19.803], [4.404, 8.453, 18.024], [4.34, 6.378, 18.751], [4.351, 0.712, 18.18], [3.299, 6.202, 16.857], [3.109, 7.208, 20.498], [9.553, 2.208, 19.673], [0.412, 0.982, 15.402], [6.149, 5.683, 17.096], [0.932, 3.73, 17.066], [6.169, 2.043, 19.971], [9.932, 3.15, 14.242], [8.627, 3.432, 16.704], [4.567, 6.127, 13.039], [6.533, 3.233, 17.856], [7.128, 1.188, 12.5], [0.058, 4.962, 15.606], [4.434, 5.236, 15.433], [6.509, 7.378, 14.878], [9.342, 9.691, 19.808], [0.154, 9.16, 15.088], [4.347, 3.802, 17.57], [7.095, 9.814, 14.002], [9.946, 1.695, 17.446], [9.999, 7.255, 16.334], [8.463, 6.574, 18.391], [6.049, 10.017, 17.453], [6.238, 10.024, 19.947], [7.614, 2.838, 14.485], [6.34, 8.513, 21.57], [6.98, 6.254, 13.195], [7.91, 4.432, 12.345], [4.563, 2.052, 21.915], [2.444, 9.757, 17.812]]}, "run_times": ["melt and quench of 2 cells with the learned potential PET-MAD, 64 runs (180 atoms): 2,544 to 5,465 s each on 4 vCPUs (AMD EPYC, Intel Xeon).", "r²SCAN relaxation, 127 runs (180 atoms): 558 to 12,392 s each on 16 vCPUs (AMD EPYC, Intel Xeon).", "HSE06 single point, 4 runs (180 atoms): 775 to 987 s each on 16 vCPUs (AMD EPYC, Intel Xeon)."]}